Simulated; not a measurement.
{"formula": "CrAsO4", "space_group": "Cmcm", "property": "band gap and magnetic moments under pressure", "method": {"name": "r²SCAN+U (U = 1 eV on Cr), from cells of slightly less and more volume with the shape and atoms relaxed, at 0 K", "program": "dft", "known_error": "In our tests of r²SCAN on nine mostly stiff crystals without moments, the gap's dE/d ln V was on average 1.0 eV from the measured one and its dE/dP 7 meV per GPa, though a soft crystal's error per GPa can be many times that, and those tests say nothing of a magnet's slopes."}, "notes": ["The remaining notes are on the crystal's structure and ground state.", "In our tests on oxides, the gap in r²SCAN with a U missed measured ones by 0.5 eV on average, and was about as often too wide as too narrow.", "r²SCAN+U can choose the wrong magnetic order, or give one to a crystal that really has none."], "structure": {"cell": {"a": 5.389, "b": 8.073, "c": 6.136}, "sites": [["Cr", "4a", 0, 0, 0], ["As", "4c", 0, 0.3481, 0.25], ["O", "8f", 0, 0.24, 0.0204], ["O", "8g", 0.2451, 0.9794, 0.25]], "relaxed_in": "r²SCAN+U (U = 1 eV on Cr)", "starting_structure": "a calculated one from the Alexandria database"}, "values": {"gap_slope_with_pressure_meV_per_GPa": 21.8, "gap_slope_with_log_volume_eV": -2.37, "least_direct_gap_slope_with_log_volume_eV": -2.37, "log_moment_slope_with_log_volume": 0.12, "hydrostatic_bulk_modulus_GPa": 109}, "ground_state": {"method": "r²SCAN+U", "program": "dft", "energy_above_hull_meV_per_atom": 21, "band_gap_eV": 2.53, "magnetic_order": "antiferromagnetic"}, "notes_on_the_results": {"notes": ["With 2% less and more volume (steps of 0.02 in ln V), and the shape and atoms relaxed, in the same magnetic order, the pressure changes by +2.26 and −2.10 GPa, which is a bulk modulus of 109 GPa. Each 1% of volume changes a by 0.10%, b by 0.45% and c by 0.45%.", "The r²SCAN+U gap changes by +46 meV when squeezed and by −49 meV when stretched, so dE/d ln V is −2.37 eV and dE/dP is 21.8 meV per GPa.", "The gap stays direct, so the least direct gap has nearly the same slope.", "The integral of the spin density's size, which is 0.52 μB per atom, changes by −0.25% when squeezed and by +0.25% when stretched, so d ln m/d ln V is 0.12.", "The remaining notes are on the crystal's structure and ground state.", "The crystal lies 21 meV per atom above another structure of this formula, one from our own calculations in space group Pbcn."]}, "run_times": {"this_property": ["r²SCAN+U relaxation in a fixed cell, 7 runs (24 atoms, 144 k-points, spin-polarised): from 13 s (1 step) to 69 s (4 steps) on 16 vCPUs, summing to 4.1 min.", "r²SCAN+U single point with band energies, 3 runs (24 atoms, 144 k-points, spin-polarised): from 23 s to 64 s (both of those: bands at 56 k-points) on 16 vCPUs, summing to 2.2 min.", "Together these used 1.7 vCPU-hours."]}}